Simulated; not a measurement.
{"formula": "CaSiO3", "space_group": "P-1", "property": "pair of antisites", "of": {"defect": "Ca and Si on each other's sites", "charge": 0}, "method": {"name": "r²SCAN supercell, relaxed in a fixed cell", "program": "dft", "known_error": "It wasn't checked against measurement; in seven tests a larger cell changed it by up to 0.34 eV, and may change it by more where the two atoms aren't neighbours or leave their sites."}, "notes": ["Two nearby atoms of unlike elements, from among Ca and Si, were exchanged in a supercell of 90 atoms that repeats every 10.2 Å, and all atoms were relaxed in the fixed cell.", "Only the neutral defect was calculated, though in a crystal with a gap a charged one may cost less.", "An element's sites are numbered in the order in which the structure lists them.", "The remaining notes are on the crystal's structure and ground state.", "The gap in r²SCAN is typically 20 to 30% too narrow, by our tests."], "values": {"energy_to_exchange_two_nearby_atoms_eV": 4.75}, "structure": {"cell": {"a": 7.075, "b": 7.32, "c": 7.925, "alpha": 103.42, "beta": 95.33, "gamma": 90.05}, "sites": [["Ca", "2i", 0.0289, 0.2509, 0.0054], ["Ca", "2i", 0.2602, 0.9235, 0.6996], ["Ca", "2i", 0.2633, 0.4293, 0.7039], ["Si", "2i", 0.2302, 0.5462, 0.3152], ["Si", "2i", 0.2308, 0.1119, 0.3149], ["Si", "2i", 0.4434, 0.7763, 0.103], ["O", "2i", 0.0346, 0.5634, 0.1983], ["O", "2i", 0.0357, 0.036, 0.1963], ["O", "2i", 0.2348, 0.1266, 0.5183], ["O", "2i", 0.2358, 0.6328, 0.5199], ["O", "2i", 0.2724, 0.3208, 0.2801], ["O", "2i", 0.2998, 0.731, 0.9288], ["O", "2i", 0.3298, 0.2267, 0.9021], ["O", "2i", 0.4063, 0.6293, 0.2296], ["O", "2i", 0.4075, 0.9877, 0.2273]], "relaxed_in": "r²SCAN", "starting_structure": "a measured one from the Crystallography Open Database"}, "ground_state": {"method": "r²SCAN", "program": "dft", "energy_above_hull_meV_per_atom": 0, "magnetic_order": "none"}, "notes_on_the_results": {"notes": ["The cheapest pair is Ca2–Si1 (3.60 Å), whose exchange takes 4.75 eV.", "The mean distance to the atoms that were nearest to each site goes from 2.35 to 1.90 Å with Si on Ca2's site (5 O, which end at 1.57 to 2.91 Å) and from 1.63 to 2.16 Å with Ca on Si1's site (4 O). The distances that shorten by 0.4 Å or more, to under 3.6 Å, are 2 O–Si from 2.28 to 1.61 Å, 1 O–Si from 2.32 to 1.68 Å, 1 O–Si from 2.44 to 1.70 Å, 1 Ca–O from 3.27 to 2.41 Å, 1 Ca–Si from 4.14 to 3.56 Å, 1 Ca–O from 3.70 to 3.05 Å and 16 more, which may include new bonds. Besides, 1 Si and 3 O move by 0.6 to 1.2 Å.", "The crystal's gap in r²SCAN is 5.57 eV, and the swap leaves 10.0 electrons in it, about 0.5 eV above the valence band. Further filled levels lie up to about 0.3 eV above the valence band.", "A learned potential (PET-OMat) gave DFT its first guesses, and found no other low minimum by pushing the atoms around this pair, leaving aside any in which it goes back. Also relaxed: Ca2–Si3 (3.08 Å), 0.29 eV higher; Ca3–Si3 (3.07 Å), 0.56 eV higher; Ca3–Si1 (3.37 Å), 0.59 eV higher. Further pairs were relaxed only with that potential, which puts Ca1–Si3 (3.37 Å), Ca2–Si2 (3.62 Å), Ca1–Si2 (3.10 Å) and 5 more higher, though it can misrank them."]}, "run_times": {"this_property": ["The learned potential PET-OMat, relaxations of a supercell with an antisite pair (90 atoms, 12 defect positions): 3.5 min on 16 vCPUs (AMD EPYC).", "r²SCAN relaxation in a fixed cell, 5 runs (90 atoms, 8 k-points): from 40 s (6 steps) to 76 s (7 steps) on 16 vCPUs (AMD EPYC), summing to 4.2 min.", "r²SCAN single point, 10 runs: from 14 s (30 atoms, 81 k-points) to 1.7 min (90 atoms, 8 k-points, spin-polarised) on 16 vCPUs (AMD EPYC), summing to 10 min.", "r²SCAN single point (30 atoms, 24 k-points): 12 s on 4 vCPUs (AMD EPYC).", "Together these used 4.8 vCPU-hours.", "Its runs, timed or not, include those on the perfect crystal."]}}